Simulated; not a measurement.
{"formula": "Y4Ru2Pd", "space_group": "R-3m", "property": "plasma frequency and Fermi velocity", "method": {"name": "r²SCAN", "program": "The DFT code and BoltzTraP2 26.3.1", "known_error": "In our tests on 28 metals, its plasma frequencies missed the measured ones by 13% in the median and were mostly too high, most of all in the magnets Fe and FeSn, at 1.7 and 2.6 times the measured."}, "notes": ["BoltzTraP2 interpolated the bands from 1030 irreducible k-points. The sums over the Fermi surface are at 300 K, without spin–orbit coupling. The plasma frequency is Drude's, unscreened. All electrons are taken to have one mean free path λ, which isn't calculated. Correlations that make electrons heavier are left out."], "structure": {"cell": {"a": 4.822, "c": 23.515}, "sites": [["Y", "6c", 0, 0, 0.1275], ["Y", "6c", 0, 0, 0.3781], ["Ru", "6c", 0, 0, 0.2519], ["Pd", "3a", 0, 0, 0]], "relaxed_in": "r²SCAN", "starting_structure": "a calculated one from the Alexandria database"}, "values": {"plasma_frequency_eV": 3.29, "rms_fermi_velocity_1e5_m_per_s": 4.76, "resistivity_times_mean_free_path_1e-16_ohm_m2": 22.4, "lowest_plasma_frequency_eV": 2.95, "highest_plasma_frequency_eV": 3.45, "resistivity_times_mean_free_path_along_best_axis_1e-16_ohm_m2": 20.6, "resistivity_times_mean_free_path_along_worst_axis_1e-16_ohm_m2": 27.1}, "ground_state": {"method": "r²SCAN", "program": "dft", "energy_above_hull_meV_per_atom": 61, "magnetic_order": "none"}, "notes_on_the_results": {"notes": ["The plasma frequency is 3.45 eV in the ab plane and 2.95 along c, with a root mean square of 3.29. On their own k-mesh, these sums have 0.41 states per eV and atom at the Fermi level.", "The resistivity times λ is 20.6 × 10⁻¹⁶ Ω m² in the ab plane and 27.1 along c, with a harmonic mean of 22.4."]}, "run_times": {"this_property": ["r²SCAN single point with band energies, 2 runs (7 atoms, 256 k-points): 14 s (bands at 58 k-points) and 19 s (bands at 144 k-points) on 4 vCPUs (AMD EPYC).", "r²SCAN single point with band energies, 5 runs (7 atoms, 256 k-points): from 10 s (bands at 396 k-points) to 15 s (bands at 1,030 k-points) on 16 vCPUs (AMD EPYC), summing to 60 s.", "BoltzTraP2, band interpolation and Boltzmann transport, 4 runs (7 atoms, 4 bands): from 3 s (58 irreducible k-points) to 7 s (1,030 irreducible k-points) on 4 vCPUs (AMD EPYC), summing to 17 s.", "Together these used 19 vCPU-minutes."]}}